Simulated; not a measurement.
{"formula": "BiS", "space_group": "Cm", "property": "band gap", "method": {"name": "HSE06, without phonons or spin–orbit coupling, but for the values that name the coupling", "program": "dft", "known_error": "In our tests HSE06 closed several narrow gaps, of up to 0.3 eV, and an optical one of 0.75 eV. A zero can also be false where the real crystal has a lower symmetry."}, "notes": ["The calculation keeps the crystal's symmetry, so it could miss a gap that needs orbitals or charges to order, or atoms to pair."], "caution": "The crystal's structure or ground state is in some doubt; see the notes after the results.", "structure": {"cell": {"a": 7.725, "b": 7.723, "c": 4.178, "beta": 118.34}, "sites": [["Bi", "2a", 0, 0, 0], ["Bi", "2a", 0.412, 0, 0.0382], ["S", "4b", 0.0769, 0.2454, 0.5041]], "relaxed_in": "r²SCAN+rVV10", "starting_structure": "a calculated one from the Alexandria database"}, "values": {"band_gap_eV": 0.0, "band_gap_with_spin_orbit_eV": 0.0}, "ground_state": {"method": "r²SCAN+rVV10", "program": "dft", "energy_above_hull_meV_per_atom": 116, "band_gap_eV": 0.0, "band_gap_with_spin_orbit_eV": 0.0, "magnetic_order": "none"}, "notes_on_the_results": {"notes": ["The valence and conduction bands overlap, by at least 0.19 eV.", "When HSE06 is made self-consistent with spin–orbit coupling, any gap is still under 0.05 eV.", "The remaining notes are on the crystal's structure and ground state.", "Another structure of this formula, one built by analogy with a form of BiSe, in space group P-3m1, lies 75 meV per atom below the crystal.", "Spin–orbit coupling takes the ground state's density of states at the Fermi level from 0.05 to 0.11 per eV per atom."]}, "run_times": {"this_property": ["HSE06 single point with band energies (4 atoms, 144 k-points, bands at 3 k-points): 53 s on 16 vCPUs (AMD EPYC).", "HSE06+SOC single point with band energies (4 atoms, 144 k-points, bands at 2 k-points): 5.0 min on 16 vCPUs (AMD EPYC).", "Together these used 94 vCPU-minutes."]}}